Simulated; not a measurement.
{"formula": "Pd5Cu2Sn", "space_group": "I4/mmm", "property": "plasma frequency and Fermi velocity", "method": {"name": "r²SCAN", "program": "The DFT code and BoltzTraP2 26.3.1", "known_error": "In our tests on 28 metals, its plasma frequencies missed the measured ones by 13% in the median and were mostly too high, most of all in the magnets Fe and FeSn, at 1.7 and 2.6 times the measured."}, "notes": ["BoltzTraP2 interpolated the bands from 405 irreducible k-points. The sums over the Fermi surface are at 300 K, without spin–orbit coupling. The plasma frequency is Drude's, unscreened. All electrons are taken to have one mean free path λ, which isn't calculated. Correlations that make electrons heavier are left out."], "structure": {"cell": {"a": 6.363, "c": 5.864}, "sites": [["Pd", "2a", 0, 0, 0], ["Pd", "8f", 0.25, 0.25, 0.25], ["Cu", "4c", 0, 0.5, 0], ["Sn", "2b", 0, 0, 0.5]], "relaxed_in": "r²SCAN", "starting_structure": "a calculated one from the Alexandria database"}, "values": {"plasma_frequency_eV": 3.88, "rms_fermi_velocity_1e5_m_per_s": 4.61, "resistivity_times_mean_free_path_1e-16_ohm_m2": 16.2}, "ground_state": {"method": "r²SCAN", "program": "dft", "energy_above_hull_meV_per_atom": 67, "magnetic_order": "none"}, "notes_on_the_results": {"notes": ["On their own k-mesh, these sums have 0.40 states per eV and atom at the Fermi level.", "The resistivity times λ is 16.9 × 10⁻¹⁶ Ω m² in the ab plane and 15.0 along c, with a harmonic mean of 16.2."]}, "run_times": {"this_property": ["r²SCAN single point with band energies, 2 runs (8 atoms, 360 k-points): 18 s (bands at 75 k-points) and 26 s (bands at 163 k-points) on 4 vCPUs (AMD EPYC).", "r²SCAN single point with band energies, 3 runs (8 atoms, 360 k-points): from 13 s to 16 s (both of those: bands at 320 k-points) on 16 vCPUs (AMD EPYC), summing to 44 s.", "BoltzTraP2, band interpolation and Boltzmann transport, 3 runs (8 atoms): from 6 s (5 bands, 405 irreducible k-points) to 8 s (5 bands, 163 irreducible k-points) on 4 vCPUs, summing to 21 s.", "Together these used 16 vCPU-minutes."]}}